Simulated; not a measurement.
{"formula": "W2Ru3Ir3", "space_group": "Pm", "property": "Mössbauer parameters", "of": {"nucleus": "193Ir"}, "method": {"name": "r²SCAN", "program": "dft", "known_error": "These runs use's own PAW data, which differ from the ground state's."}, "notes": ["Spin–orbit coupling is left out, which can move the gradients at and beside W and Ir. In our tests it moved some heavy elements' by next to nothing, and Bi's in Bi₂Se₃ by over half."], "values": {"sites": {"Ir1": {"isomer_shift_mm_per_s": 0.97, "quadrupole_splitting_mm_per_s": -1.31, "Vzz_1e21_V_per_m2": -8.31, "asymmetry": 0.39, "Vzz_axis": "along b"}, "Ir2": {"isomer_shift_mm_per_s": 0.88, "quadrupole_splitting_mm_per_s": -1.46, "Vzz_1e21_V_per_m2": -9.32, "asymmetry": 0.3, "Vzz_axis": "along b"}, "Ir3": {"isomer_shift_mm_per_s": 0.97, "quadrupole_splitting_mm_per_s": -1.57, "Vzz_1e21_V_per_m2": -10.1, "asymmetry": 0.24, "Vzz_axis": "along b"}}, "mean_isomer_shift_mm_per_s": 0.94}, "structure": {"cell": {"a": 5.466, "b": 4.367, "c": 5.484, "beta": 119.74}, "sites": [["W", "1a", 0, 0, 0], ["W", "1b", 0.3325, 0.5, 0.6722], ["Ru", "1a", 0.5013, 0, 0.0058], ["Ru", "1a", 1, 0, 0.5057], ["Ru", "1b", 0.8356, 0.5, 0.6695], ["Ir", "1a", 0.5024, 0, 0.5039], ["Ir", "1b", 0.3366, 0.5, 0.1701], ["Ir", "1b", 0.8333, 0.5, 0.1703]], "relaxed_in": "r²SCAN", "starting_structure": "a calculated one from the Open Quantum Materials Database"}, "ground_state": {"method": "r²SCAN", "program": "dft", "energy_above_hull_meV_per_atom": 0, "magnetic_order": "none"}, "notes_on_the_results": {"notes": ["The parameters are for atoms at rest. Velocities are for the γ ray of 73 keV. The splitting has the sign of eQVzz, for the ground level's tabulated quadrupole moment Q of +751 mb (Stone, IAEA, INDC(NDS)-0833, 2021). A site's number counts its element's sites in the structure's order.", "By Löwdin's projections in the DFT code, Ir1's d orbitals hold 7.84 electrons, and dxy + dx²−y² − (dxz + dyz)/2 − dz² is +0.01, with z along the axis of Vzz; Ir2's d orbitals hold 7.83 electrons, and dxy + dx²−y² − (dxz + dyz)/2 − dz² is 0.00, with z along the axis of Vzz; Ir3's d orbitals hold 7.84 electrons, and dxy + dx²−y² − (dxz + dyz)/2 − dz² is −0.01, with z along the axis of Vzz. These counts move charge from anions to cations, so they compare only between sites with like neighbours, and to about 0.03 electron. A positive imbalance makes Vzz more positive, but uneven p orbitals, which aren't counted, often outweigh it.", "The isomer shift is against Ir metal, from the density at the nucleus by a straight line that is fitted to the measured shifts of 7 sites. So few sites make the known error itself unsure, and five of them are complex ions, which we calculated in salts of our own choice."]}, "run_times": {"this_property": ["r²SCAN single point with electric field gradients (8 atoms, 3,510 k-points): 2.9 min on 16 vCPUs (Intel Xeon).", "r²SCAN single point with electric field gradients on a coarser k-mesh as a check (8 atoms, 1,728 k-points): 2.5 min on 4 vCPUs (Intel Xeon).", "r²SCAN single point (8 atoms, 768 k-points): 27 s on 16 vCPUs (AMD EPYC).", "Together these used 63 vCPU-minutes."]}}